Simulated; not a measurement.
{"formula": "C18H28CoN14O2S2", "space_group": "P-1", "property": "effective masses", "method": {"name": "r²SCAN+rVV10 without spin–orbit coupling or phonons, as the bare bands' conductivity masses, averaged over each edge's carriers at 300 K", "program": "The DFT code and BoltzTraP2 26.3.1", "known_error": "We have no test on magnets or on bands as narrow as its electrons' and holes', whose masses depend strongly on the functional, and whose real carriers often hop as small polarons."}, "notes": ["A carrier's mass is the harmonic mean over directions.", "The distance to the next band is the least at one k-point, among the states within 0.1 eV of the edge.", "A density-of-states mass is that of one band with both spins which would hold as many carriers.", "The moments are held in their order, which a real crystal may have lost at 300 K. Another order, even of nearly the same energy, can halve or double a heavy mass.", "Values are capped at 50 mₑ. A heavier mass is only rough, and the interpolation's noise can make it far too light.", "Coordinates of k are in the reciprocal axes of the conventional cell.", "The remaining notes are on the crystal's structure and ground state.", "Without a U, the gap in r²SCAN+rVV10 of a compound with moments on an open d shell can be several times too narrow.", "r²SCAN+rVV10 can choose the wrong magnetic order, or give one to a crystal that really has none."], "caution": "Some of these results are doubtful; see the notes after them.", "structure": {"cell": {"a": 7.501, "b": 8.992, "c": 10.291, "alpha": 114.85, "beta": 91.24, "gamma": 94.48}, "sites": [["Co", "1a", 0, 0, 0], ["C", "2i", 0.0739, 0.8276, 0.675], ["C", "2i", 0.1488, 0.0835, 0.7565], ["C", "2i", 0.1541, 0.685, -0.0035], ["C", "2i", 0.2679, 0.0893, 0.5325], ["C", "2i", 0.3185, 0.2639, 0.1553], ["C", "2i", 0.3913, 0.0387, 0.1478], ["C", "2i", 0.4082, 0.509, 0.5309], ["C", "2i", 0.4157, 0.5547, 0.6912], ["C", "2i", 0.4706, 0.0866, 0.5354], ["O", "2i", -0.0114, 0.4251, 0.6921], ["N", "2i", 0.0641, 0.7696, 0.9676], ["N", "2i", 0.0786, 0.9695, 0.7954], ["N", "2i", 0.1358, 0.8484, 0.564], ["N", "2i", 0.183, 0.0124, 0.6178], ["N", "2i", 0.2607, 0.1052, 0.1023], ["N", "2i", 0.4758, 0.2901, 0.2283], ["N", "2i", 0.4756, 0.853, 0.7746], ["H", "2i", 0.0627, 0.5643, 0.2193], ["H", "2i", 0.0261, 0.7084, 0.67], ["H", "2i", 0.0752, 0.6736, 0.3823], ["H", "2i", 0.1736, 0.2142, 0.8234], ["H", "2i", 0.2086, 0.0236, 0.423], ["H", "2i", 0.2296, 0.215, 0.5762], ["H", "2i", 0.2498, 0.3588, 0.1433], ["H", "2i", 0.2818, 0.5645, 0.7312], ["H", "2i", 0.3221, 0.3932, 0.4781], ["H", "2i", 0.3406, 0.601, 0.5101], ["H", "2i", 0.3893, 0.9093, 0.1227], ["H", "2i", 0.4738, 0.8509, 0.3532], ["H", "2i", 0.4773, 0.8414, 0.5209], ["H", "2i", 0.4779, 0.463, 0.7161], ["S", "2i", 0.2859, 0.5729, 0.0358]], "relaxed_in": "r²SCAN+rVV10", "starting_structure": "a measured one from the Crystallography Open Database"}, "values": {"electron_mass_mₑ": 30, "electron_masses_by_direction_mₑ": {"at 5° from [1−10]": 13, "at 20° from [110]": "over 50", "at 13° from the normal to the ab plane": "over 50"}, "electron_mass_within_layers_mₑ": "over 50", "electron_density_of_states_mass_mₑ": 7.9, "effective_density_of_conduction_states_at_300_K_per_cm3": 5.6e+20, "conduction_bottom_at": "zone-boundary point k = (0.5, −0.5, 0)", "distance_to_the_next_conduction_band_of_its_spin_eV": 1.54, "distance_to_the_conduction_bottom_of_the_other_spin_eV": 1.54, "hole_mass_mₑ": 18, "hole_masses_by_direction_mₑ": {"at 13° from [1−10]": 6.5, "at 23° from [110]": "over 50", "normal to the ab plane": "over 50"}, "hole_mass_within_layers_mₑ": "over 50", "hole_density_of_states_mass_mₑ": 7.4, "effective_density_of_valence_states_at_300_K_per_cm3": 5.1e+20, "valence_top_at": "Γ", "distance_to_the_next_valence_band_of_its_spin_eV": 0.06, "distance_to_the_valence_top_of_the_other_spin_eV": 0.46}, "ground_state": {"method": "r²SCAN+rVV10", "program": "dft", "energy_above_hull_meV_per_atom": 196, "magnetic_order": "ferromagnetic", "kind_of_order_is_decided_in_this_method": false}, "notes_on_the_results": {"notes": ["Electrons, whose edge lies at the zone-boundary point k = (0.5, −0.5, 0): 12.6 mₑ at 5° from [1−10], 72 at 20° from [110] and 150 at 13° from the normal to the ab plane, with a harmonic mean of 29.9. Within the layers the mass runs from 68 mₑ at 24° from [110] to 150 at 12° from the normal to the ab plane, with a harmonic mean of 94. Their density-of-states mass, that of one band with both spins which would hold as many carriers as all their valleys do, is 7.91 mₑ. At the edge's own wavevector, the next band of its spin lies 1.64 eV higher. Among the states within 0.1 eV of the edge, that vertical distance falls to about 1.54 eV. The other spin's edge lies about 1.54 eV higher.", "Holes, whose edge lies at Γ: 6.52 mₑ at 13° from [1−10], 58 at 23° from [110] and 1500 normal to the ab plane, with a harmonic mean of 17.5. Within the layers the mass runs from 58 mₑ at 21° from [110] to 1000 at 3° from the normal to the ab plane, with a harmonic mean of 110. Their density-of-states mass, that of one band with both spins which would hold as many carriers as all their valleys do, is 7.44 mₑ. At the edge's own wavevector, the next band of its spin lies 0.16 eV lower. Among the states within 0.1 eV of the edge, that vertical distance falls to about 0.06 eV. The other spin's edge lies about 0.46 eV lower.", "HSE06 puts the conduction bottom near k = (0.33, 0.17, 0.08), so the electrons' masses may differ from these.", "The gap of these bands, 1.50 eV, is well under HSE06's, 3.90, but HSE06 can overstate the gaps of such compounds, so either may be the nearer.", "The remaining notes are on the crystal's structure and ground state.", "Its volume ends 6% smaller than in the measured structure from which it began. The calculation leaves out thermal and zero-point expansion.", "The magnetic order is undecided, since the lowest states are too close to rank with confidence. The spins lie 7.5 Å or more apart and hardly couple, so they would be paramagnetic at all but the lowest temperatures.", "With one of its ions in another spin state, the crystal lies about as low, and the real one may be in that state."]}, "run_times": {"this_property": ["r²SCAN+rVV10 single point with band energies, 5 runs (65 atoms, 72 k-points, spin-polarised): from 79 s (bands at 1 k-point) to 3.4 min (bands at 320 k-points) on 16 vCPUs (AMD EPYC), summing to 11 min.", "BoltzTraP2, band interpolation and Boltzmann transport (65 atoms, 4 bands, 275 irreducible k-points): 3 s on 4 vCPUs (AMD EPYC).", "Together these used 3.0 vCPU-hours."]}}